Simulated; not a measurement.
{"formula": "CaTi4Rh5", "space_group": "P4/mmm", "property": "plasma frequency and Fermi velocity", "method": {"name": "r²SCAN", "program": "The DFT code and BoltzTraP2 26.3.1", "known_error": "In our tests on 28 metals, its plasma frequencies missed the measured ones by 13% in the median and were mostly too high, most of all in the magnets Fe and FeSn, at 1.7 and 2.6 times the measured."}, "notes": ["BoltzTraP2 interpolated the bands from 867 irreducible k-points. The sums over the Fermi surface are at 300 K, without spin–orbit coupling. The plasma frequency is Drude's, unscreened. All electrons are taken to have one mean free path λ, which isn't calculated. Correlations that make electrons heavier are left out."], "values": {"plasma_frequency_eV": 3.01, "rms_fermi_velocity_1e5_m_per_s": 2.72, "resistivity_times_mean_free_path_1e-16_ohm_m2": 16.5, "lowest_plasma_frequency_eV": 1.53, "highest_plasma_frequency_eV": 3.52, "resistivity_times_mean_free_path_along_best_axis_1e-16_ohm_m2": 12.1, "resistivity_times_mean_free_path_along_worst_axis_1e-16_ohm_m2": 57.5}, "structure": {"cell": {"a": 3.078, "c": 16.749}, "sites": [["Ca", "1a", 0, 0, 0], ["Ti", "2g", 0, 0, 0.2147], ["Ti", "2g", 0, 0, 0.4065], ["Rh", "1d", 0.5, 0.5, 0.5], ["Rh", "2h", 0.5, 0.5, 0.136], ["Rh", "2h", 0.5, 0.5, 0.3169]], "relaxed_in": "r²SCAN", "starting_structure": "a calculated one from the Alexandria database"}, "ground_state": {"method": "r²SCAN", "program": "dft", "energy_above_hull_meV_per_atom": 9, "magnetic_order": "none"}, "notes_on_the_results": {"notes": ["The plasma frequency is 3.52 eV in the ab plane and 1.53 along c, with a root mean square of 3.01. On their own k-mesh, these sums have 0.74 states per eV and atom at the Fermi level.", "The resistivity times λ is 12.1 × 10⁻¹⁶ Ω m² in the ab plane and 57.5 along c, with a harmonic mean of 16.5."]}, "run_times": {"this_property": ["r²SCAN single point with band energies (10 atoms, 324 k-points, bands at 63 k-points): 14 s on 4 vCPUs (AMD EPYC).", "r²SCAN single point with band energies, 6 runs (10 atoms, 324 k-points): from 11 s (bands at 144 k-points) to 21 s (bands at 320 k-points) on 16 vCPUs (AMD EPYC), summing to 1.7 min.", "BoltzTraP2, band interpolation and Boltzmann transport, 4 runs (10 atoms): from 5 s (10 bands, 63 irreducible k-points) to 10 s (11 bands, 867 irreducible k-points) on 4 vCPUs (AMD EPYC), summing to 26 s.", "Together these used 29 vCPU-minutes."]}}